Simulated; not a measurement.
{"formula": "ZrVB2", "space_group": "Amm2", "property": "electric field gradients and quadrupole couplings", "method": {"name": "r²SCAN", "program": "dft", "known_error": "In our tests on 74 crystals, none a known magnet or with a U, 83 quadrupole couplings lay typically 10% from the measured ones, but small ones can be far off, and in four salts with nearly degenerate d orbitals Fe's Mössbauer splittings were mostly 1.6 to 3 times too large."}, "notes": ["The gradients are for atoms at rest. Vzz is the tensor's principal value of largest size. A coupling is the size of eQVzz/h, for the isotope's tabulated quadrupole moment Q (Stone, IAEA, INDC(NDS)-0833, 2021). A site's number counts its element's sites in the structure's order.", "The gradients are those of the magnetic state, whose order, uneven filling of the orbitals or slight distortion can give a site a gradient or an asymmetry that the structure's symmetry forbids. Where it makes a site's atoms differ, the largest is given. An NQR line leaves out the hyperfine field of that order, which would split it."], "caution": "Some of these results are doubtful; see the notes after them.", "structure": {"cell": {"a": 3.093, "b": 3.275, "c": 8.99}, "sites": [["Zr", "2a", 0, 0, 0], ["V", "2b", 0.5, 0, 0.2853], ["B", "2a", 0, 0, 0.7136], ["B", "2b", 0.5, 0, 0.6144]], "relaxed_in": "r²SCAN", "starting_structure": "a guess, made by putting other elements into a known structure and scaling its cell"}, "values": {"sites": {"Zr": {"Vzz_1e21_V_per_m2": 1.7, "asymmetry": 0.89, "isotope": "91Zr", "quadrupole_coupling_size_MHz": 7.22, "highest_NQR_line_MHz": 1.94}, "V": {"Vzz_1e21_V_per_m2": -1.0, "asymmetry": 0.54, "isotope": "51V", "quadrupole_coupling_size_MHz": 1.26, "highest_NQR_line_MHz": 0.262}, "B1": {"Vzz_1e21_V_per_m2": 0.14, "asymmetry": 0.63, "Vzz_axis": "along b", "isotope": "11B", "quadrupole_coupling_size_MHz": 0.136, "highest_NQR_line_MHz": 0.072}, "B2": {"Vzz_1e21_V_per_m2": 0.47, "asymmetry": 0.26, "Vzz_axis": "along c", "isotope": "11B", "quadrupole_coupling_size_MHz": 0.457, "highest_NQR_line_MHz": 0.231}}}, "ground_state": {"method": "r²SCAN", "program": "dft", "energy_above_hull_meV_per_atom": 142, "magnetic_order": "antiferromagnetic"}, "notes_on_the_results": {"notes": ["By Löwdin's projections, B1's p orbital along the axis of Vzz holds 0.93 electrons, and the two across it 0.90 each on average; B2's p orbital along the axis of Vzz holds 0.91 electrons, and the two across it 0.90 each on average. These counts move charge from anions to cations, so they compare only between sites with like neighbours, and to about 0.03 electron. In our tests an imbalance of under 0.2 electron followed the gradient poorly.", "At Zr and V, a coarser mesh of k-points may change the gradient by up to a quarter, or by 0.04 × 10²¹ V/m² where it is small.", "Where the asymmetry is near 1, Vzz's sign and axis say little.", "The remaining notes are on the crystal's structure and ground state.", "Only some starts reach its moments, and DFT often gives such a metal moments that the real one lacks, so this one's may not be real."]}, "run_times": {"this_property": ["r²SCAN single point with electric field gradients, 2 runs (8 atoms, spin-polarised): 58 s (2,156 k-points) and 2.6 min (4,693 k-points) on 16 vCPUs (AMD EPYC).", "r²SCAN single point (8 atoms, 2,304 k-points, spin-polarised): 87 s on 16 vCPUs (AMD EPYC).", "Together these used 80 vCPU-minutes."]}}